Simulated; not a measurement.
{"formula": "Ca2YTaN4", "space_group": "P2/m", "property": "orbital make-up of the electronic states", "method": {"name": "r²SCAN, with Löwdin's projections of the states", "program": "our DFT code", "known_error": "In our tests on 61 crystals, our DFT code and VASP agreed within 0.05 eV on a centre and 1 point on a share nine times in ten, but another choice of orbitals often changes a share by 10 to 60% of itself, and typically moves a centre by 0.1 eV, or by 0.3 for an early metal's d and 0.7 for a metal's p."}, "notes": ["Our DFT code projects the states on free atoms' orbitals, made orthogonal by Löwdin's method, and our own script averages over energy, so counts and shares are approximate.", "A shell's centre is the mean energy of the middle 80% of its filled states, over all its element's atoms, and its marks are the means around their 10% and 90% points. Its count includes its share of the bonds, so a formally empty shell has one too.", "What a shell has below the lowest energy that is counted, as in the 2s bands of N, O and F, is left out, so its count can be short.", "Energies are from the valence-band top, and states are counted down to −12 eV. A shell may have gaps between its marks, so its centre is a mean and needn't be a level. Weight in a distant band can pull a mark far out, and the centre too.", "The shares of the highest filled and the lowest empty state are means over any states that are degenerate with them. Those within 0.3 eV can differ, since a flatter band nearby can outweigh that state.", "The rest of the states lies in shells that aren't named, such as most elements' outer s, or in no orbital, as between the atoms. Most metals' empty p shells aren't projected on, so their neighbours' counts and shares take in part of that weight.", "The empty d shell of Ca is projected on for the shares, and not for the counts.", "The d shells of Ca and Y are wide enough to take in part of the neighbours' states, so their weight in the filled states can be too high.", "These states are calculated without spin–orbit coupling, which would split Ta 5d."], "caution": "The crystal's structure or ground state is in some doubt; see the notes after the results.", "values": {"filled_shells": {"Y 4d": {"electrons_per_atom": 1.5, "centre_eV": -2.6, "lower_mark_eV": -4.3, "upper_mark_eV": -1.3}, "Ta 5d": {"electrons_per_atom": 2.7, "centre_eV": -3.45, "lower_mark_eV": -4.5, "upper_mark_eV": -2.0}, "N 2p": {"electrons_per_atom": 4.4, "centre_eV": -2.38, "lower_mark_eV": -4.1, "upper_mark_eV": -0.9}}, "shares_within_0.3_eV_of_the_valence_band_top_percent": {"N 2p": 92, "Ca 3d": 2, "Ta 5d": 2, "Y 4d": 1, "the rest": 3}, "shares_within_0.3_eV_of_the_conduction_band_bottom_percent": {"Ta 5d": 45, "Ca 3d": 32, "N 2p": 11, "Y 4d": 8, "the rest": 4}, "shares_of_the_highest_filled_state_percent": {"N 2p": 97, "the rest": 3}, "shares_of_the_lowest_empty_state_percent": {"Ta 5d": 47, "Ca 3d": 36, "Y 4d": 10, "N 2p": 5, "the rest": 3}}, "structure": {"cell": {"a": 5.795, "b": 3.307, "c": 5.896, "beta": 108.96}, "sites": [["Ca", "1a", 0, 0, 0], ["Ca", "1e", 0.5, 0.5, 0], ["Y", "1f", 0, 0.5, 0.5], ["Ta", "1g", 0.5, 0, 0.5], ["N", "2m", 0.27, 0, 0.7143], ["N", "2n", 0.2816, 0.5, 0.2865]], "relaxed_in": "r²SCAN", "starting_structure": "a calculated one from the Alexandria database"}, "ground_state": {"method": "r²SCAN", "program": "our DFT code", "energy_above_hull_meV_per_atom": 60, "magnetic_order": "none"}, "notes_on_the_results": {"notes": ["The remaining notes are on the crystal's structure and ground state.", "In r²SCAN, a gap as narrow as this crystal's is often half the real one, or less."]}, "run_times": {"this_property": ["Our DFT code, r²SCAN single point with density of states, 2 runs (8 atoms, 324 k-points, 1,700-point k-mesh for the density of states): 17 s each on 16 vCPUs (AMD EPYC).", "Of these, the runs added for the analysis of the shells (methods run: r²SCAN) used 4.5 vCPU-minutes.", "Of these, the runs added for the analysis of the band edges (methods run: r²SCAN) used 4.5 vCPU-minutes.", "A calculation may also rest on runs that weren't added for it."]}}